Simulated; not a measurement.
{"formula": "Na2CoTeO6", "space_group": "Cc", "property": "relaxed structure and formation energy", "method": {"name": "r²SCAN+U (U = 2.3 eV on Co)", "program": "dft", "known_error": "On oxides and halides with a U in our tests, it missed measured formation enthalpies by 0.03 eV per atom and volumes by 1% on average. Its competing phases and elements may have used any of our builds. Put on one zero, their energies agreed within 0.13 meV per atom in nine of ten, but about one magnetic run in fifty ended in another state."}, "notes": ["A learned potential took the relaxation's first steps, and DFT finished it. No distortion of lower symmetry was looked for, except any that an order of spins or orbitals brings, so the crystal may be unstable against one.", "The values with spin–orbit coupling rest on a further run, with no atom moved and the spins started along c. All the others leave it out.", "The hull is built from a list of measured and predicted phases of these elements, in the same method. Most of those were relaxed by a learned potential and then loosely by DFT, which in a few left the potential's cell as it was.", "The energies of the metals with a U, and of O₂, F₂ and Cl₂, each have a shift that is fitted to measured formation enthalpies.", "A label such as Na1 counts that element's sites, in the structure's order.", "The crystal's structure is within 0.1 Å of space group P-31c.", "The formation energy is relative to bcc Na, Co's fitted energy, trigonal Te and O₂'s fitted energy.", "Our list of phases has no other structure of this formula, so none was compared.", "Its gap is called direct or indirect in the zone of the magnetic cell, which is twice as large as the crystal's primitive cell and folds its bands.", "In our tests on oxides, the gap in r²SCAN with a U missed measured ones by 0.5 eV on average, and was about as often too wide as too narrow.", "r²SCAN+U can choose the wrong magnetic order, or give one to a crystal that really has none.", "With a U, an order of the d orbitals can distort a crystal far more than it really does."], "caution": "Some of these results are doubtful; see the notes after them.", "values": {"formation_energy_eV_per_atom": -1.467, "energy_above_hull_meV_per_atom": 0, "band_gap_eV": 1.96, "gap_is_direct": false, "least_direct_gap_eV": 1.98, "density_g_per_cm3": 4.68, "volume_Å3_per_atom": 11.66, "magnetic_order": "antiferromagnetic", "kind_of_order_is_decided_in_this_method": false, "net_moment_μB_per_formula_unit": 0.0, "formation_energy_with_spin_orbit_eV_per_atom": -1.461, "band_gap_with_spin_orbit_eV": 1.95, "dimensions_of_bonding": 3, "is_polar": false, "nearest_neighbours_Å": {"Co–O": 1.84, "Te–O": 1.93, "Na–O": 2.28}, "neighbours": {"Na1 and Na2": "6 O at 2.28 to 2.45 Å [NaO₆ octahedron, angles 66 to 101°]", "Co": "6 O (1 at 1.84, 1 at 1.85 and 4 at 1.90 Å) [CoO₆ octahedron, angles 80 to 101°]", "Te": "6 O (4 at 1.93 and 2 at 1.95 Å) [TeO₆ octahedron, angles 78 to 100°]", "O1, O2, O3, O4, O5 and O6": "1 Co at 1.84 to 1.90 Å, 1 Te at 1.93 to 1.95 Å (Co–O–Te 99 to 101°) and 2 Na at 2.28 to 2.45 Å"}, "shortest_distances_of_other_pairs_Å": {"Na–Co": 2.97, "Na–Na": 3.01}, "lowest_mixture_of_other_formulas": [{"formula": "Na2TeO4", "space_group": "P4_122", "share_of_atoms": 0.7, "formation_energy_eV_per_atom": -1.643, "structure_is_by_analogy": true}, {"formula": "Co3O4", "space_group": "Fd-3m", "share_of_atoms": 0.233, "formation_energy_eV_per_atom": -1.309, "structure_is_from": "the Materials Project"}, {"formula": "O2", "share_of_atoms": 0.067}], "energy_above_that_mixture_meV_per_atom": -12}, "structure": {"cell": {"a": 5.058, "b": 8.804, "c": 10.471, "beta": 90.42}, "sites": [["Na", "4a", 0, 0.1637, 0], ["Na", "4a", 0.0009, 0.1682, 0.4321], ["Co", "4a", 0.4949, 0.3305, 0.2161], ["Te", "4a", 0.4996, 0.0006, 0.716], ["O", "4a", 0.1168, 0.3321, 0.613], ["O", "4a", 0.1857, 0.0301, 0.613], ["O", "4a", 0.2, 0.3551, 0.1134], ["O", "4a", 0.3017, 0.142, 0.819], ["O", "4a", 0.314, 0.474, 0.3191], ["O", "4a", 0.3856, 0.1724, 0.3186]], "relaxed_in": "r²SCAN+U (U = 2.3 eV on Co)", "before_relaxation": {"source": "a guess, made by putting other elements into another crystal's structure, and relaxing or resizing it with learned potentials", "space_group": "P-31c", "cell": {"a": 5.048, "c": 10.525}, "sites": [["Na", "4f", "1/3", "2/3", 0.5326], ["Co", "2c", "1/3", "2/3", 0.25], ["Te", "2a", 0, 0, 0.25], ["O", "12i", 0.0556, 0.3421, 0.1474]]}}, "notes_on_the_results": {"notes": ["The lowest orders that were compared lie within 1 meV per magnetic atom of each other, so in this method the crystal would order only below about 10 K, if at all, unless other pairs of spins couple more strongly.", "The crystal's relaxation began in space group P-31c with 20 atoms in the primitive cell, and didn't keep that symmetry.", "Through its 6 O, each Na shares a face with 1 Co, edges with 3 Na, and corners with 3 Co and 6 Te. Through its 6 O, Co shares faces with 2 Na, edges with 3 Te, and corners with 6 Na. Through its 6 O, Te shares edges with 3 Co, and corners with 12 Na.", "The magnetic order is undecided, since the lowest states are too close to rank with confidence.", "Occupations of the d shells' natural orbitals, out of 1 for each spin, with U = 2.3 eV on Co: Co, majority 1.00 × 2, 0.99, 0.54, 0.52 and minority 0.99 × 2, 0.46, 0.37, 0.21.", "The electrons with a U may settle in several states, and this is the lowest that a search found in this cell. The orbitals with a U have less symmetry than the starting structure, and the atoms were free to follow."]}, "run_times": {"relaxation_and_ground_state": ["The learned potential PET-OMat, first guess at the structure, which DFT may not use (20 atoms): 11 s on 4 vCPUs (AMD EPYC).", "r²SCAN+U single point, 20 runs (20 atoms): from 14 s (30 k-points, light settings) to 93 s (48 k-points, spin-polarised) on 4 vCPUs (Intel Xeon), summing to 17 min.", "r²SCAN+U single point, 17 runs (spin-polarised, light settings): from 13 s (40 atoms, 15 k-points) to 63 s (40 atoms, 40 k-points) on 16 vCPUs, summing to 7.7 min.", "r²SCAN+U search for the lowest filling of the orbitals, 3 runs (20 atoms, 12 k-points, spin-polarised, light settings): 2.5 to 6.0 min each on 4 vCPUs (Intel Xeon), summing to 12 min.", "r²SCAN+U search for the lowest filling of the orbitals (40 atoms, 12 k-points, spin-polarised, light settings): 66 s on 16 vCPUs (Intel Xeon).", "r²SCAN+U relaxation, 7 runs (spin-polarised): from 38 s (20 atoms, 48 k-points, 7 steps) to 6.4 min (40 atoms, 48 k-points, 15 steps) on 16 vCPUs (Intel Xeon), summing to 17 min.", "r²SCAN+U single point with band energies, 3 runs (40 atoms, spin-polarised): from 68 s (16 k-points, bands at 9 k-points) to 4.2 min (90 k-points, bands at 42 k-points) on 16 vCPUs, summing to 7.0 min.", "r²SCAN+U+SOC single point with band energies (40 atoms, 16 k-points, bands at 9 k-points): 2.3 min on 16 vCPUs (Intel Xeon).", "Together these used 11 vCPU-hours."]}}